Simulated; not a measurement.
{"formula": "Cs2Cd3Te4", "space_group": "Ibam", "property": "relaxed structure and formation energy", "method": {"name": "r²SCAN+rVV10", "program": "dft", "known_error": "On compounds with a large volume per atom in our tests, it missed measured formation enthalpies by 0.06 eV per atom and volumes by 1.7% on average. Its competing phases and elements may have used any of our builds. Put on one zero, their energies agreed within 0.13 meV per atom in nine of ten, but about one magnetic run in fifty ended in another state."}, "notes": ["A learned potential took the relaxation's first steps, and DFT finished it. No distortion of lower symmetry was looked for, except any that an order of spins or orbitals brings, so the crystal may be unstable against one.", "The values with spin–orbit coupling rest on a further run, with no atom moved. All the others leave it out.", "The hull is built from a list of measured and predicted phases of these elements, in the same method. Most of those were relaxed by a learned potential and then loosely by DFT, which in a few left the potential's cell as it was.", "A label such as Cd1 counts that element's sites, in the structure's order.", "The formation energy is relative to bcc Cs, hcp Cd and trigonal Te.", "Our list of phases has no other structure of this formula, so none was compared.", "The gap in r²SCAN+rVV10 is typically 20 to 30% too narrow, by our tests.", "With spin–orbit coupling a gap in r²SCAN+rVV10 is usually too narrow, so it needn't be nearer the real one than the gap without."], "caution": "Some of these results are doubtful; see the notes after them.", "values": {"formation_energy_eV_per_atom": -0.872, "energy_above_hull_meV_per_atom": 0, "cohesive_energy_eV_per_atom": 2.6, "band_gap_eV": 2.17, "gap_is_direct": true, "least_direct_gap_eV": 2.17, "density_g_per_cm3": 5.42, "volume_Å3_per_atom": 37.93, "magnetic_order": "none", "formation_energy_with_spin_orbit_eV_per_atom": -0.866, "band_gap_with_spin_orbit_eV": 1.95, "least_direct_gap_with_spin_orbit_eV": 1.95, "dimensions_of_bonding": 3, "is_polar": false, "nearest_neighbours_Å": {"Cd–Te": 2.81, "Cs–Te": 3.91}, "neighbours": {"Cs": "8 Te at 3.91 to 4.03 Å [CsTe₈ cube]", "Cd1": "4 Te at 2.85 Å [CdTe₄ tetrahedron, angles 106 to 115°]", "Cd2": "4 Te (2 at 2.81 and 2 at 2.94 Å) and 2 Cd at 3.41 Å [CdTe₄ tetrahedron, angles 102 to 126°]", "Te": "3 Cd (1 at 2.81, 1 at 2.85 and 1 at 2.94 Å) and 4 Cs at 3.91 to 4.03 Å"}, "lowest_mixture_of_other_formulas": [{"formula": "Cs2CdTe2", "space_group": "Ibam", "share_of_atoms": 0.556, "formation_energy_eV_per_atom": -1.092, "structure_is_from": "OQMD"}, {"formula": "CdTe", "space_group": "F-43m", "share_of_atoms": 0.444, "formation_energy_eV_per_atom": -0.517, "structure_is_from": "the Materials Project"}], "energy_above_that_mixture_meV_per_atom": -35}, "measured": ["Measured at an unlisted temperature: a = 6.667 Å, b = 13.010 Å and c = 15.390 Å (Narducci and Ibers, Journal of Alloys and Compounds 306, 170, 2000; COD 1521662). The relaxed volume is 2.3% larger. In the measured cell, the relaxed fractional coordinates put every atom within 0.01 Å of its measured place.", "Measured: band gap 2.45 eV (direct).", "Measured: band gap 2.45 eV (single crystal, direct, undoped).", "Measured on Cs2Cd3Te4 (phase not stated): density 5.54 g/cm³.", "Measured: volume 37.08 Å³/atom (diffraction)."], "structure": {"cell": {"a": 6.716, "b": 13.124, "c": 15.493}, "sites": [["Cs", "8j", 0.2309, 0.3779, 0], ["Cd", "4a", 0, 0, 0.25], ["Cd", "8g", 0, 0.2719, 0.25], ["Te", "16k", 0.2267, 0.8699, 0.3595]], "relaxed_in": "r²SCAN+rVV10", "before_relaxation": {"source": "a measured one from the Crystallography Open Database", "space_group": "Ibam", "cell": {"a": 6.667, "b": 13.01, "c": 15.39}, "sites": [["Cs", "8j", 0.2312, 0.378, 0], ["Cd", "4a", 0, 0, 0.25], ["Cd", "8g", 0, 0.2719, 0.25], ["Te", "16k", 0.2264, 0.8697, 0.3593]]}}, "notes_on_the_results": {"notes": ["Through its 4 Te, Cd1 shares edges with 2 Cd, and corners with 4 Cd (Cd–Te–Cd 105°). Through its 4 Te, Cd2 shares edges with 3 Cd, and corners with 2 Cd (Cd–Te–Cd 105°). That count leaves out Cs.", "The relaxed crystal is itself among the listed phases, one from the Materials Project, and the Materials Project or the COD lists a sample in its space group.", "No moments survive from a start with parallel spins.", "The band gap is direct, at Γ.", "Its band edges weren't searched for again with spin–orbit coupling, so its gap with that may be too wide."]}, "run_times": {"relaxation_and_ground_state": ["r²SCAN+rVV10 single point, 2 runs (18 atoms): 18 s (12 k-points) and 29 s (24 k-points, spin-polarised) on 4 vCPUs.", "r²SCAN+rVV10 relaxation (18 atoms, 24 k-points, 5 steps): 52 s on 4 vCPUs (Intel Xeon 6975P-C).", "r²SCAN+rVV10 relaxation (18 atoms, 72 k-points, 2 steps): 15 s on 16 vCPUs (Intel Xeon).", "r²SCAN+rVV10 single point with band energies, 2 runs (18 atoms, 24 k-points): 28 s (bands at 29 k-points) and 34 s (bands at 4 k-points) on 4 vCPUs.", "r²SCAN+rVV10+SOC single point with band energies (18 atoms, 12 k-points, bands at 8 k-points): 45 s on 4 vCPUs (Intel Xeon 6975P-C).", "Together these used 18 vCPU-minutes."]}}